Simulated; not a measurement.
{"material": "amorphous Ti₀.₇Sm₀.₃O₁.₈₅ on 4H-SiC", "family": "amorphous insulators on GaN and silicon carbide", "design": {"channel": "4H-SiC", "host": "Ti", "guest": "Sm", "share": 0.3, "nitrogen": 0}, "what": "one periodic stack of amorphous Ti₀.₇Sm₀.₃O₁.₈₅ and 4H-SiC(0001), with two interfaces", "formula": "Sm10Ti23C120H24O73Si120", "method": "Quenched from the melt with the learned potential PET-MAD, and partly relaxed in r²SCAN (our DFT code) with the channel's inner planes held. The barriers use this stack's line-up, HSE06 edges for the channel, and dielectric-dependent PBE0 edges for the vibrating glass. The channel is two mirrored halves, whose backs are capped with hydrogen and face each other across a gap.", "check_against_measurements": {"summary": "Barriers for holes were compared with 18 photoemission values from three groups, mostly of simple oxides on GaN. A change of insulator within one group's values was 0.63 eV off, against 1.03 eV for predicting no change, but among the metal oxides alone it was hardly better than predicting no change. Barriers for electrons failed the same check (1.6 eV off, no better than no change), and oxynitrides, the interface's own dipole and the other properties are unchecked.", "properties": {"barrier for holes": {"bar": "missed, with an error in a change of 0.63 eV, where 0.5 was allowed and predicting no change gives 1.03", "least_change_taken_as_resolved": "0.65 eV"}}, "failed": {"barrier for electrons": "an error in a change of 1.63 eV, against a bar of 0.50 and 1.60 for predicting no change"}}, "known_limit": "Against 12 measured cases on GaN and SiC, ten of this method's conduction edges were within about 0.8 eV, as often high as low. MgO's was about 3 eV too low, and that of an oxide of Al and Ti 1.5 eV too high. So a change in the barrier for electrons between insulators was no better than predicting none. Where our DFT code holds a lanthanide's 4f shell in the core, it uses pslibrary's PAW files with an added f projector. That projector was set by agreement with VASP, so a repeat in VASP isn't wholly independent.", "caveats": ["The learned potential treated Sm as Y. DFT has Sm with its 4f shell in the core, so the edges leave out any 4f levels.", "By our own rule, a cell is partly crystallised if its cations' strongest Bragg peak is over half a perfect crystal's. Glassy ones have 0.15 to 0.4 of it, and some lie between.", "The hybrid's gaps of these glasses can miss those of real films by about 2 eV either way. Silica's is 9.9 eV against a measured 8.9 (Afanas'ev and Stesmans, 2000), and MgO's barriers on GaN are 2.3 eV for holes and 0.1 for electrons, against a measured 1.2 and 2.8 (Supardan and colleagues, 2019)."], "quench_ps": 13.8, "partly_crystallised": false, "strongest_bragg_peak_of_the_cations": 0.211, "barriers_ev": {"electrons": -0.205, "holes": 1.869}, "r2scan_gap_at_one_k_point_ev": 1.767, "largest_force_left_ev_angstrom": 0.083, "structure_from_learned_potential": {"lattice_angstrom": [[9.228, 5.328, 0.0], [-9.228, 5.328, 0.0], [0.0, 0.0, 43.592]], "sites_fractional": [["Si", 0.9989, 0.504, 0.6291], ["Si", 0.1678, 0.8345, 0.6297], ["Si", 0.9991, 0.0042, 0.6295], ["Si", 0.1668, 0.3369, 0.627], ["Si", 0.3335, 0.6681, 0.6275], ["Si", 0.3275, 0.1695, 0.6288], ["Si", 0.4989, 0.5034, 0.6289], ["Si", 0.6646, 0.8368, 0.6279], ["Si", 0.4938, 0.999, 0.6315], ["Si", 0.6625, 0.3349, 0.6303], ["Si", 0.8283, 0.6654, 0.6289], ["Si", 0.8328, 0.1732, 0.6313], ["C", 0.1667, 0.6691, 0.6142], ["C", 0.331, 0.0029, 0.6152], ["C", 0.1634, 0.1676, 0.6133], ["C", 0.3343, 0.5028, 0.6136], ["C", 0.4984, 0.8373, 0.6141], ["C", 0.4972, 0.3354, 0.6151], ["C", 0.665, 0.6692, 0.614], ["C", 0.8326, 0.0043, 0.6157], ["C", 0.6622, 0.167, 0.6165], ["C", 0.8296, 0.4997, 0.6145], ["C", 0.9987, 0.8345, 0.6161], ["C", 0.9988, 0.3368, 0.6145], ["Si", 0.1666, 0.6671, 0.571], ["Si", 0.3331, 0.0004, 0.5715], ["Si", 0.1659, 0.1663, 0.5706], ["Si", 0.3338, 0.5005, 0.5706], ["Si", 0.4998, 0.8346, 0.571], ["Si", 0.4996, 0.3337, 0.5713], ["Si", 0.6663, 0.6669, 0.5708], ["Si", 0.8335, 0.0013, 0.5716], ["Si", 0.6657, 0.1666, 0.5721], ["Si", 0.8323, 0.4994, 0.5712], ["Si", 0.9999, 0.8336, 0.5716], ["Si", 0.9993, 0.3337, 0.5712], ["C", 0.1667, 0.5, 0.5566], ["C", 0.3333, 0.8333, 0.5566], ["C", 0.1667, 1.0, 0.5566], ["C", 0.3333, 0.3333, 0.5566], ["C", 0.5, 0.6667, 0.5566], ["C", 0.5, 0.1667, 0.5566], ["C", 0.6667, 0.5, 0.5566], ["C", 0.8333, 0.8333, 0.5566], ["C", 0.6667, 1.0, 0.5566], ["C", 0.8333, 0.3333, 0.5566], ["C", 0.0, 0.6667, 0.5566], ["C", 0.0, 0.1667, 0.5566], ["Si", 0.1667, 0.5, 0.5131], ["Si", 0.3333, 0.8333, 0.5131], ["Si", 0.1667, 1.0, 0.5131], ["Si", 0.3333, 0.3333, 0.5131], ["Si", 0.5, 0.6667, 0.5131], ["Si", 0.5, 0.1667, 0.5131], ["Si", 0.6667, 0.5, 0.5131], ["Si", 0.8333, 0.8333, 0.5131], ["Si", 0.6667, 1.0, 0.5131], ["Si", 0.8333, 0.3333, 0.5131], ["Si", 0.0, 0.6667, 0.5131], ["Si", 0.0, 0.1667, 0.5131], ["C", 0.1667, 0.6667, 0.4987], ["C", 0.3333, 0.0, 0.4987], ["C", 0.1667, 0.1667, 0.4987], ["C", 0.3333, 0.5, 0.4987], ["C", 0.5, 0.8333, 0.4987], ["C", 0.5, 0.3333, 0.4987], ["C", 0.6667, 0.6667, 0.4987], ["C", 0.8333, 0.0, 0.4987], ["C", 0.6667, 0.1667, 0.4987], ["C", 0.8333, 0.5, 0.4987], ["C", 0.0, 0.8333, 0.4987], ["C", 0.0, 0.3333, 0.4987], ["Si", 0.1667, 0.6667, 0.4554], ["Si", 0.3333, 0.0, 0.4554], ["Si", 0.1667, 0.1667, 0.4554], ["Si", 0.3333, 0.5, 0.4554], ["Si", 0.5, 0.8333, 0.4554], ["Si", 0.5, 0.3333, 0.4554], ["Si", 0.6667, 0.6667, 0.4554], ["Si", 0.8333, 0.0, 0.4554], ["Si", 0.6667, 0.1667, 0.4554], ["Si", 0.8333, 0.5, 0.4554], ["Si", 0.0, 0.8333, 0.4554], ["Si", 0.0, 0.3333, 0.4554], ["C", 1.0, 0.5, 0.4411], ["C", 0.1667, 0.8333, 0.4411], ["C", 0.0, 0.0, 0.4411], ["C", 0.1667, 0.3333, 0.4411], ["C", 0.3333, 0.6667, 0.4411], ["C", 0.3333, 0.1667, 0.4411], ["C", 0.5, 0.5, 0.4411], ["C", 0.6667, 0.8333, 0.4411], ["C", 0.5, 1.0, 0.4411], ["C", 0.6667, 0.3333, 0.4411], ["C", 0.8333, 0.6667, 0.4411], ["C", 0.8333, 0.1667, 0.4411], ["Si", 1.0, 0.5, 0.3976], ["Si", 0.1667, 0.8333, 0.3976], ["Si", 0.0, 0.0, 0.3976], ["Si", 0.1667, 0.3333, 0.3976], ["Si", 0.3333, 0.6667, 0.3976], ["Si", 0.3333, 0.1667, 0.3976], ["Si", 0.5, 0.5, 0.3976], ["Si", 0.6667, 0.8333, 0.3976], ["Si", 0.5, 1.0, 0.3976], ["Si", 0.6667, 0.3333, 0.3976], ["Si", 0.8333, 0.6667, 0.3976], ["Si", 0.8333, 0.1667, 0.3976], ["C", 0.1667, 0.6667, 0.3831], ["C", 0.3333, 0.0, 0.3831], ["C", 0.1667, 0.1667, 0.3831], ["C", 0.3333, 0.5, 0.3831], ["C", 0.5, 0.8333, 0.3831], ["C", 0.5, 0.3333, 0.3831], ["C", 0.6667, 0.6667, 0.3831], ["C", 0.8333, 0.0, 0.3831], ["C", 0.6667, 0.1667, 0.3831], ["C", 0.8333, 0.5, 0.3831], ["C", 0.0, 0.8333, 0.3831], ["C", 0.0, 0.3333, 0.3831], ["H", 0.1667, 0.6667, 0.3586], ["H", 0.3333, 0.0, 0.3586], ["H", 0.1667, 0.1667, 0.3586], ["H", 0.3333, 0.5, 0.3586], ["H", 0.5, 0.8333, 0.3586], ["H", 0.5, 0.3333, 0.3586], ["H", 0.6667, 0.6667, 0.3586], ["H", 0.8333, 0.0, 0.3586], ["H", 0.6667, 0.1667, 0.3586], ["H", 0.8333, 0.5, 0.3586], ["H", 0.0, 0.8333, 0.3586], ["H", 0.0, 0.3333, 0.3586], ["Si", 0.0007, 0.5013, 0.0021], ["Si", 0.1648, 0.8309, 0.0003], ["Si", 0.0002, 0.9974, 0.0007], ["Si", 0.1655, 0.3303, 0.9987], ["Si", 0.3306, 0.6713, 0.9986], ["Si", 0.3348, 0.1681, 0.9991], ["Si", 0.4971, 0.4974, 0.9992], ["Si", 0.6662, 0.832, 0.9987], ["Si", 0.5044, 0.0048, 0.9988], ["Si", 0.6687, 0.3346, 0.001], ["Si", 0.8342, 0.6675, 0.0027], ["Si", 0.8327, 0.1671, 0.9995], ["C", 0.1669, 0.6676, 0.0152], ["C", 0.3341, 0.0001, 0.0129], ["C", 0.1673, 0.1664, 0.0141], ["C", 0.3307, 0.5011, 0.0128], ["C", 0.4997, 0.8354, 0.0133], ["C", 0.5007, 0.3334, 0.0142], ["C", 0.664, 0.6646, 0.0143], ["C", 0.8333, 0.0001, 0.0137], ["C", 0.6682, 0.1682, 0.0147], ["C", 0.8331, 0.4995, 0.0159], ["C", 0.0016, 0.834, 0.0157], ["C", 0.0009, 0.3325, 0.0137], ["Si", 0.1672, 0.6671, 0.0581], ["Si", 0.3336, 0.0001, 0.0571], ["Si", 0.1669, 0.1669, 0.0575], ["Si", 0.3327, 0.5004, 0.057], ["Si", 0.4999, 0.8338, 0.057], ["Si", 0.5001, 0.3335, 0.0576], ["Si", 0.6656, 0.6662, 0.0576], ["Si", 0.8331, 0.9999, 0.0573], ["Si", 0.6668, 0.1666, 0.0578], ["Si", 0.8329, 0.4996, 0.0585], ["Si", 0.0006, 0.8338, 0.0584], ["Si", 0.0004, 0.3328, 0.0575], ["C", 0.1667, 0.5, 0.0721], ["C", 0.3333, 0.8333, 0.0721], ["C", 0.1667, 1.0, 0.0721], ["C", 0.3333, 0.3333, 0.0721], ["C", 0.5, 0.6667, 0.0721], ["C", 0.5, 0.1667, 0.0721], ["C", 0.6667, 0.5, 0.0721], ["C", 0.8333, 0.8333, 0.0721], ["C", 0.6667, 1.0, 0.0721], ["C", 0.8333, 0.3333, 0.0721], ["C", 0.0, 0.6667, 0.0721], ["C", 0.0, 0.1667, 0.0721], ["Si", 0.1667, 0.5, 0.1155], ["Si", 0.3333, 0.8333, 0.1155], ["Si", 0.1667, 1.0, 0.1155], ["Si", 0.3333, 0.3333, 0.1155], ["Si", 0.5, 0.6667, 0.1155], ["Si", 0.5, 0.1667, 0.1155], ["Si", 0.6667, 0.5, 0.1155], ["Si", 0.8333, 0.8333, 0.1155], ["Si", 0.6667, 1.0, 0.1155], ["Si", 0.8333, 0.3333, 0.1155], ["Si", 0.0, 0.6667, 0.1155], ["Si", 0.0, 0.1667, 0.1155], ["C", 0.1667, 0.6667, 0.13], ["C", 0.3333, 0.0, 0.13], ["C", 0.1667, 0.1667, 0.13], ["C", 0.3333, 0.5, 0.13], ["C", 0.5, 0.8333, 0.13], ["C", 0.5, 0.3333, 0.13], ["C", 0.6667, 0.6667, 0.13], ["C", 0.8333, 0.0, 0.13], ["C", 0.6667, 0.1667, 0.13], ["C", 0.8333, 0.5, 0.13], ["C", 0.0, 0.8333, 0.13], ["C", 0.0, 0.3333, 0.13], ["Si", 0.1667, 0.6667, 0.1733], ["Si", 0.3333, 0.0, 0.1733], ["Si", 0.1667, 0.1667, 0.1733], ["Si", 0.3333, 0.5, 0.1733], ["Si", 0.5, 0.8333, 0.1733], ["Si", 0.5, 0.3333, 0.1733], ["Si", 0.6667, 0.6667, 0.1733], ["Si", 0.8333, 0.0, 0.1733], ["Si", 0.6667, 0.1667, 0.1733], ["Si", 0.8333, 0.5, 0.1733], ["Si", 0.0, 0.8333, 0.1733], ["Si", 0.0, 0.3333, 0.1733], ["C", 1.0, 0.5, 0.1876], ["C", 0.1667, 0.8333, 0.1876], ["C", 0.0, 0.0, 0.1876], ["C", 0.1667, 0.3333, 0.1876], ["C", 0.3333, 0.6667, 0.1876], ["C", 0.3333, 0.1667, 0.1876], ["C", 0.5, 0.5, 0.1876], ["C", 0.6667, 0.8333, 0.1876], ["C", 0.5, 1.0, 0.1876], ["C", 0.6667, 0.3333, 0.1876], ["C", 0.8333, 0.6667, 0.1876], ["C", 0.8333, 0.1667, 0.1876], ["Si", 1.0, 0.5, 0.231], ["Si", 0.1667, 0.8333, 0.231], ["Si", 0.0, 0.0, 0.231], ["Si", 0.1667, 0.3333, 0.231], ["Si", 0.3333, 0.6667, 0.231], ["Si", 0.3333, 0.1667, 0.231], ["Si", 0.5, 0.5, 0.231], ["Si", 0.6667, 0.8333, 0.231], ["Si", 0.5, 1.0, 0.231], ["Si", 0.6667, 0.3333, 0.231], ["Si", 0.8333, 0.6667, 0.231], ["Si", 0.8333, 0.1667, 0.231], ["C", 0.1667, 0.6667, 0.2455], ["C", 0.3333, 0.0, 0.2455], ["C", 0.1667, 0.1667, 0.2455], ["C", 0.3333, 0.5, 0.2455], ["C", 0.5, 0.8333, 0.2455], ["C", 0.5, 0.3333, 0.2455], ["C", 0.6667, 0.6667, 0.2455], ["C", 0.8333, 0.0, 0.2455], ["C", 0.6667, 0.1667, 0.2455], ["C", 0.8333, 0.5, 0.2455], ["C", 0.0, 0.8333, 0.2455], ["C", 0.0, 0.3333, 0.2455], ["H", 0.1667, 0.6667, 0.2701], ["H", 0.3333, 0.0, 0.2701], ["H", 0.1667, 0.1667, 0.2701], ["H", 0.3333, 0.5, 0.2701], ["H", 0.5, 0.8333, 0.2701], ["H", 0.5, 0.3333, 0.2701], ["H", 0.6667, 0.6667, 0.2701], ["H", 0.8333, 0.0, 0.2701], ["H", 0.6667, 0.1667, 0.2701], ["H", 0.8333, 0.5, 0.2701], ["H", 0.0, 0.8333, 0.2701], ["H", 0.0, 0.3333, 0.2701], ["O", 0.001, 0.9851, 0.963], ["O", 0.659, 0.7559, 0.7743], ["Ti", 0.6002, 0.907, 0.8821], ["O", 0.3277, 0.9178, 0.7265], ["O", 0.3483, 0.5096, 0.7549], ["O", 0.6465, 0.4351, 0.8649], ["Ti", 0.3065, 0.7849, 0.6971], ["O", 0.8297, 0.1715, 0.9618], ["Ti", 0.9782, 0.4269, 0.8789], ["O", 0.1424, 0.6529, 0.7192], ["O", 0.3473, 0.6699, 0.6651], ["O", 0.9521, 0.8899, 0.8517], ["O", 0.8951, 0.0044, 0.7699], ["Ti", 0.0864, 0.0493, 0.7589], ["O", 0.1255, 0.5134, 0.8471], ["O", 0.6508, 0.8305, 0.6656], ["O", 0.1754, 0.8262, 0.6676], ["O", 0.2072, 0.1441, 0.8467], ["O", 0.4392, 0.7478, 0.718], ["O", 0.1653, 0.8842, 0.9095], ["O", 0.3232, 0.6858, 0.9607], ["O", 0.4217, 0.7355, 0.7992], ["O", 0.6862, 0.3415, 0.9626], ["Ti", 0.1487, 0.3683, 0.7555], ["Sm", 0.4932, 0.6642, 0.932], ["O", 0.4779, 0.2185, 0.8354], ["O", 0.5566, 0.1855, 0.9037], ["O", 0.7262, 0.0582, 0.9076], ["O", 0.3752, 0.4507, 0.9054], ["O", 0.6239, 0.1851, 0.7399], ["Ti", 0.3061, 0.3028, 0.9355], ["O", 0.1471, 0.2314, 0.7783], ["O", 0.3659, 0.9385, 0.8024], ["Sm", 0.9259, 0.4254, 0.8037], ["O", 0.6411, 0.7627, 0.8937], ["O", 0.5261, 0.0334, 0.9612], ["O", 0.7257, 0.9798, 0.726], ["O", 0.0124, 0.0205, 0.6677], ["O", 0.659, 0.6691, 0.7144], ["Sm", 0.4337, 0.1267, 0.7031], ["O", 0.999, 0.5165, 0.666], ["O", 0.9468, 0.92, 0.9069], ["O", 0.1303, 0.6074, 0.9066], ["O", 0.1278, 0.9734, 0.791], ["Ti", 0.7682, 0.8441, 0.7396], ["Ti", 0.1191, 0.9892, 0.874], ["Ti", 0.5297, 0.9283, 0.8172], ["Ti", 0.3055, 0.0678, 0.8146], ["O", 0.9528, 0.8631, 0.7334], ["Ti", 0.471, 0.5905, 0.7856], ["O", 0.5613, 0.4785, 0.7786], ["O", 0.0382, 0.3009, 0.8885], ["O", 0.6488, 0.3402, 0.6685], ["Sm", 0.9909, 0.7276, 0.7005], ["O", 0.1611, 0.3092, 0.96], ["O", 0.0791, 0.2815, 0.717], ["O", 0.8493, 0.6685, 0.9657], ["O", 0.1807, 0.3369, 0.6641], ["Sm", 0.788, 0.6824, 0.875], ["O", 0.7262, 0.6448, 0.8257], ["O", 0.4263, 0.4792, 0.8255], ["O", 0.8926, 0.6492, 0.915], ["O", 0.6455, 0.8692, 0.841], ["O", 0.6603, 0.8208, 0.962], ["Ti", 0.2464, 0.7655, 0.9255], ["O", 0.8356, 0.3643, 0.9137], ["Ti", 0.5945, 0.4544, 0.8226], ["O", 0.7025, 0.3743, 0.7969], ["O", 0.1541, 0.8184, 0.9626], ["Ti", 0.7372, 0.1128, 0.7544], ["Sm", 0.8196, 0.8776, 0.8123], ["O", 0.9522, 0.6065, 0.8597], ["Ti", 0.5685, 0.3168, 0.7634], ["O", 0.4753, 0.4824, 0.9618], ["Sm", 0.2528, 0.739, 0.7678], ["Ti", 0.1212, 0.701, 0.8425], ["Ti", 0.6178, 0.2433, 0.8635], ["Sm", 0.9174, 0.3595, 0.7014], ["O", 0.8391, 0.1929, 0.668], ["O", 0.4011, 0.1832, 0.7785], ["O", 0.8159, 0.6538, 0.6664], ["Ti", 0.6622, 0.1654, 0.9336], ["O", 0.5245, 0.3553, 0.7222], ["O", 0.1871, 0.1716, 0.9066], ["O", 0.3129, 0.1739, 0.6667], ["O", 0.4685, 0.9851, 0.6691], ["O", 0.8174, 0.5102, 0.717], ["Sm", 0.956, 0.1222, 0.9263], ["Ti", 0.6615, 0.4908, 0.6963], ["O", 0.8191, 0.3132, 0.8519], ["O", 0.998, 0.5091, 0.9646], ["Ti", 0.0014, 0.833, 0.9359], ["O", 0.2086, 0.1191, 0.723], ["O", 0.125, 0.5009, 0.7775], ["Ti", 0.1465, 0.182, 0.6888], ["O", 0.0697, 0.6768, 0.8034], ["O", 0.5442, 0.0227, 0.8552], ["O", 0.424, 0.8161, 0.905], ["O", 0.2114, 0.906, 0.8504], ["Sm", 0.2498, 0.3612, 0.8632], ["O", 0.678, 0.0515, 0.7939], ["Ti", 0.5209, 0.6864, 0.6893], ["O", 0.9012, 0.2866, 0.758], ["O", 0.5079, 0.5174, 0.6672], ["O", 0.3409, 0.1853, 0.9618], ["Ti", 0.8532, 0.4997, 0.9419]]}, "structure_after_r2scan": {"lattice_angstrom": [[9.228, 5.328, 0.0], [-9.228, 5.328, 0.0], [0.0, 0.0, 43.592]], "sites_fractional": [["Si", 0.9993, 0.5037, 0.6278], ["Si", 0.1703, 0.8328, 0.6288], ["Si", 0.9999, 0.0016, 0.6291], ["Si", 0.1646, 0.3344, 0.6271], ["Si", 0.3347, 0.6658, 0.6267], ["Si", 0.3292, 0.1689, 0.6278], ["Si", 0.4994, 0.5014, 0.6284], ["Si", 0.6656, 0.8348, 0.6273], ["Si", 0.4961, 0.9971, 0.6304], ["Si", 0.6632, 0.333, 0.6293], ["Si", 0.8288, 0.6631, 0.6284], ["Si", 0.8334, 0.1714, 0.6307], ["C", 0.1686, 0.6678, 0.6135], ["C", 0.3327, 0.0023, 0.6148], ["C", 0.1637, 0.1665, 0.6133], ["C", 0.3334, 0.4992, 0.6136], ["C", 0.4995, 0.8349, 0.6136], ["C", 0.4982, 0.3344, 0.6145], ["C", 0.6657, 0.6676, 0.6138], ["C", 0.8337, 0.0027, 0.6155], ["C", 0.6635, 0.1657, 0.6159], ["C", 0.8296, 0.4983, 0.6139], ["C", 0.9997, 0.8325, 0.616], ["C", 0.9988, 0.3357, 0.614], ["Si", 0.1671, 0.6669, 0.5706], ["Si", 0.3334, 0.0004, 0.5712], ["Si", 0.1658, 0.1662, 0.5705], ["Si", 0.3335, 0.4997, 0.5705], ["Si", 0.4999, 0.8341, 0.5707], ["Si", 0.4998, 0.3336, 0.571], ["Si", 0.6664, 0.6665, 0.5708], ["Si", 0.8336, 0.0009, 0.5715], ["Si", 0.666, 0.1664, 0.5718], ["Si", 0.8322, 0.4991, 0.5709], ["Si", 0.0, 0.8332, 0.5716], ["Si", 0.9994, 0.3335, 0.571], ["C", 0.1667, 0.5, 0.5566], ["C", 0.3333, 0.8333, 0.5566], ["C", 0.1667, 1.0, 0.5566], ["C", 0.3333, 0.3333, 0.5566], ["C", 0.5, 0.6667, 0.5566], ["C", 0.5, 0.1667, 0.5566], ["C", 0.6667, 0.5, 0.5566], ["C", 0.8333, 0.8333, 0.5566], ["C", 0.6667, 1.0, 0.5566], ["C", 0.8333, 0.3333, 0.5566], ["C", 0.0, 0.6667, 0.5566], ["C", 0.0, 0.1667, 0.5566], ["Si", 0.1667, 0.5, 0.5131], ["Si", 0.3333, 0.8333, 0.5131], ["Si", 0.1667, 1.0, 0.5131], ["Si", 0.3333, 0.3333, 0.5131], ["Si", 0.5, 0.6667, 0.5131], ["Si", 0.5, 0.1667, 0.5131], ["Si", 0.6667, 0.5, 0.5131], ["Si", 0.8333, 0.8333, 0.5131], ["Si", 0.6667, 1.0, 0.5131], ["Si", 0.8333, 0.3333, 0.5131], ["Si", 0.0, 0.6667, 0.5131], ["Si", 0.0, 0.1667, 0.5131], ["C", 0.1667, 0.6667, 0.4987], ["C", 0.3333, 0.0, 0.4987], ["C", 0.1667, 0.1667, 0.4987], ["C", 0.3333, 0.5, 0.4987], ["C", 0.5, 0.8333, 0.4987], ["C", 0.5, 0.3333, 0.4987], ["C", 0.6667, 0.6667, 0.4987], ["C", 0.8333, 0.0, 0.4987], ["C", 0.6667, 0.1667, 0.4987], ["C", 0.8333, 0.5, 0.4987], ["C", 0.0, 0.8333, 0.4987], ["C", 0.0, 0.3333, 0.4987], ["Si", 0.1667, 0.6667, 0.4554], ["Si", 0.3333, 0.0, 0.4554], ["Si", 0.1667, 0.1667, 0.4554], ["Si", 0.3333, 0.5, 0.4554], ["Si", 0.5, 0.8333, 0.4554], ["Si", 0.5, 0.3333, 0.4554], ["Si", 0.6667, 0.6667, 0.4554], ["Si", 0.8333, 0.0, 0.4554], ["Si", 0.6667, 0.1667, 0.4554], ["Si", 0.8333, 0.5, 0.4554], ["Si", 0.0, 0.8333, 0.4554], ["Si", 0.0, 0.3333, 0.4554], ["C", 1.0, 0.5, 0.4411], ["C", 0.1667, 0.8333, 0.4411], ["C", 0.0, 0.0, 0.4411], ["C", 0.1667, 0.3333, 0.4411], ["C", 0.3333, 0.6667, 0.4411], ["C", 0.3333, 0.1667, 0.4411], ["C", 0.5, 0.5, 0.4411], ["C", 0.6667, 0.8333, 0.4411], ["C", 0.5, 1.0, 0.4411], ["C", 0.6667, 0.3333, 0.4411], ["C", 0.8333, 0.6667, 0.4411], ["C", 0.8333, 0.1667, 0.4411], ["Si", 1.0, 0.5, 0.3976], ["Si", 0.1667, 0.8333, 0.3976], ["Si", 0.0, 0.0, 0.3976], ["Si", 0.1667, 0.3333, 0.3976], ["Si", 0.3333, 0.6667, 0.3976], ["Si", 0.3333, 0.1667, 0.3976], ["Si", 0.5, 0.5, 0.3976], ["Si", 0.6667, 0.8333, 0.3976], ["Si", 0.5, 1.0, 0.3976], ["Si", 0.6667, 0.3333, 0.3976], ["Si", 0.8333, 0.6667, 0.3976], ["Si", 0.8333, 0.1667, 0.3976], ["C", 0.1667, 0.6667, 0.3831], ["C", 0.3333, 0.0, 0.3831], ["C", 0.1667, 0.1667, 0.3831], ["C", 0.3333, 0.5, 0.3831], ["C", 0.5, 0.8333, 0.3831], ["C", 0.5, 0.3333, 0.3831], ["C", 0.6667, 0.6667, 0.3831], ["C", 0.8333, 0.0, 0.3831], ["C", 0.6667, 0.1667, 0.3831], ["C", 0.8333, 0.5, 0.3831], ["C", 0.0, 0.8333, 0.3831], ["C", 0.0, 0.3333, 0.3831], ["H", 0.1667, 0.6667, 0.3586], ["H", 0.3333, 0.0, 0.3586], ["H", 0.1667, 0.1667, 0.3586], ["H", 0.3333, 0.5, 0.3586], ["H", 0.5, 0.8333, 0.3586], ["H", 0.5, 0.3333, 0.3586], ["H", 0.6667, 0.6667, 0.3586], ["H", 0.8333, 0.0, 0.3586], ["H", 0.6667, 0.1667, 0.3586], ["H", 0.8333, 0.5, 0.3586], ["H", 0.0, 0.8333, 0.3586], ["H", 0.0, 0.3333, 0.3586], ["Si", 0.0021, 0.5, 0.0022], ["Si", 0.1656, 0.8298, 0.0006], ["Si", 0.0012, 0.9958, 0.0009], ["Si", 0.167, 0.3291, 0.9987], ["Si", 0.3311, 0.6704, 0.9992], ["Si", 0.3355, 0.1659, 0.9995], ["Si", 0.4982, 0.495, 0.9998], ["Si", 0.6682, 0.8317, 0.999], ["Si", 0.5043, 0.0028, 0.9991], ["Si", 0.6686, 0.3326, 0.0012], ["Si", 0.8344, 0.6663, 0.0024], ["Si", 0.8328, 0.1659, 0.9999], ["C", 0.1672, 0.6664, 0.0154], ["C", 0.3345, 0.9985, 0.0132], ["C", 0.1682, 0.1652, 0.0141], ["C", 0.3318, 0.5003, 0.0128], ["C", 0.501, 0.8343, 0.0134], ["C", 0.5013, 0.3314, 0.0145], ["C", 0.665, 0.6635, 0.0143], ["C", 0.8348, 0.9996, 0.0139], ["C", 0.6681, 0.1667, 0.0149], ["C", 0.8338, 0.4984, 0.0156], ["C", 0.0017, 0.8322, 0.0158], ["C", 0.002, 0.3315, 0.0137], ["Si", 0.1671, 0.6669, 0.0582], ["Si", 0.3336, 0.9997, 0.0573], ["Si", 0.1669, 0.1665, 0.0575], ["Si", 0.3327, 0.5002, 0.057], ["Si", 0.5001, 0.8336, 0.0571], ["Si", 0.5003, 0.333, 0.0578], ["Si", 0.6658, 0.6659, 0.0576], ["Si", 0.8334, 0.9999, 0.0574], ["Si", 0.6667, 0.1663, 0.0579], ["Si", 0.833, 0.4994, 0.0584], ["Si", 0.0005, 0.8333, 0.0584], ["Si", 0.0007, 0.3326, 0.0575], ["C", 0.1667, 0.5, 0.0721], ["C", 0.3333, 0.8333, 0.0721], ["C", 0.1667, 1.0, 0.0721], ["C", 0.3333, 0.3333, 0.0721], ["C", 0.5, 0.6667, 0.0721], ["C", 0.5, 0.1667, 0.0721], ["C", 0.6667, 0.5, 0.0721], ["C", 0.8333, 0.8333, 0.0721], ["C", 0.6667, 1.0, 0.0721], ["C", 0.8333, 0.3333, 0.0721], ["C", 0.0, 0.6667, 0.0721], ["C", 0.0, 0.1667, 0.0721], ["Si", 0.1667, 0.5, 0.1155], ["Si", 0.3333, 0.8333, 0.1155], ["Si", 0.1667, 1.0, 0.1155], ["Si", 0.3333, 0.3333, 0.1155], ["Si", 0.5, 0.6667, 0.1155], ["Si", 0.5, 0.1667, 0.1155], ["Si", 0.6667, 0.5, 0.1155], ["Si", 0.8333, 0.8333, 0.1155], ["Si", 0.6667, 1.0, 0.1155], ["Si", 0.8333, 0.3333, 0.1155], ["Si", 0.0, 0.6667, 0.1155], ["Si", 0.0, 0.1667, 0.1155], ["C", 0.1667, 0.6667, 0.13], ["C", 0.3333, 0.0, 0.13], ["C", 0.1667, 0.1667, 0.13], ["C", 0.3333, 0.5, 0.13], ["C", 0.5, 0.8333, 0.13], ["C", 0.5, 0.3333, 0.13], ["C", 0.6667, 0.6667, 0.13], ["C", 0.8333, 0.0, 0.13], ["C", 0.6667, 0.1667, 0.13], ["C", 0.8333, 0.5, 0.13], ["C", 0.0, 0.8333, 0.13], ["C", 0.0, 0.3333, 0.13], ["Si", 0.1667, 0.6667, 0.1733], ["Si", 0.3333, 0.0, 0.1733], ["Si", 0.1667, 0.1667, 0.1733], ["Si", 0.3333, 0.5, 0.1733], ["Si", 0.5, 0.8333, 0.1733], ["Si", 0.5, 0.3333, 0.1733], ["Si", 0.6667, 0.6667, 0.1733], ["Si", 0.8333, 0.0, 0.1733], ["Si", 0.6667, 0.1667, 0.1733], ["Si", 0.8333, 0.5, 0.1733], ["Si", 0.0, 0.8333, 0.1733], ["Si", 0.0, 0.3333, 0.1733], ["C", 1.0, 0.5, 0.1876], ["C", 0.1667, 0.8333, 0.1876], ["C", 0.0, 0.0, 0.1876], ["C", 0.1667, 0.3333, 0.1876], ["C", 0.3333, 0.6667, 0.1876], ["C", 0.3333, 0.1667, 0.1876], ["C", 0.5, 0.5, 0.1876], ["C", 0.6667, 0.8333, 0.1876], ["C", 0.5, 1.0, 0.1876], ["C", 0.6667, 0.3333, 0.1876], ["C", 0.8333, 0.6667, 0.1876], ["C", 0.8333, 0.1667, 0.1876], ["Si", 1.0, 0.5, 0.231], ["Si", 0.1667, 0.8333, 0.231], ["Si", 0.0, 0.0, 0.231], ["Si", 0.1667, 0.3333, 0.231], ["Si", 0.3333, 0.6667, 0.231], ["Si", 0.3333, 0.1667, 0.231], ["Si", 0.5, 0.5, 0.231], ["Si", 0.6667, 0.8333, 0.231], ["Si", 0.5, 1.0, 0.231], ["Si", 0.6667, 0.3333, 0.231], ["Si", 0.8333, 0.6667, 0.231], ["Si", 0.8333, 0.1667, 0.231], ["C", 0.1667, 0.6667, 0.2455], ["C", 0.3333, 0.0, 0.2455], ["C", 0.1667, 0.1667, 0.2455], ["C", 0.3333, 0.5, 0.2455], ["C", 0.5, 0.8333, 0.2455], ["C", 0.5, 0.3333, 0.2455], ["C", 0.6667, 0.6667, 0.2455], ["C", 0.8333, 0.0, 0.2455], ["C", 0.6667, 0.1667, 0.2455], ["C", 0.8333, 0.5, 0.2455], ["C", 0.0, 0.8333, 0.2455], ["C", 0.0, 0.3333, 0.2455], ["H", 0.1667, 0.6667, 0.2701], ["H", 0.3333, 0.0, 0.2701], ["H", 0.1667, 0.1667, 0.2701], ["H", 0.3333, 0.5, 0.2701], ["H", 0.5, 0.8333, 0.2701], ["H", 0.5, 0.3333, 0.2701], ["H", 0.6667, 0.6667, 0.2701], ["H", 0.8333, 0.0, 0.2701], ["H", 0.6667, 0.1667, 0.2701], ["H", 0.8333, 0.5, 0.2701], ["H", 0.0, 0.8333, 0.2701], ["H", 0.0, 0.3333, 0.2701], ["O", 0.0044, 0.9808, 0.9634], ["O", 0.6756, 0.7558, 0.7736], ["Ti", 0.6022, 0.9062, 0.8825], ["O", 0.3124, 0.8987, 0.7253], ["O", 0.3682, 0.5153, 0.7546], ["O", 0.6524, 0.4288, 0.8641], ["Ti", 0.3076, 0.7709, 0.6957], ["O", 0.8273, 0.1703, 0.9622], ["Ti", 0.9846, 0.4255, 0.8799], ["O", 0.1473, 0.6289, 0.7166], ["O", 0.3516, 0.6644, 0.6644], ["O", 0.9676, 0.8832, 0.8522], ["O", 0.9075, 0.0146, 0.7673], ["Ti", 0.0977, 0.0504, 0.7584], ["O", 0.1349, 0.5111, 0.8475], ["O", 0.6541, 0.8266, 0.6651], ["O", 0.184, 0.8257, 0.6665], ["O", 0.2153, 0.1346, 0.8463], ["O", 0.4443, 0.7454, 0.7175], ["O", 0.1694, 0.8769, 0.9093], ["O", 0.3224, 0.6855, 0.9613], ["O", 0.4423, 0.7367, 0.7995], ["O", 0.6851, 0.3368, 0.9626], ["Ti", 0.173, 0.3694, 0.7562], ["Sm", 0.4933, 0.6604, 0.933], ["O", 0.4847, 0.2113, 0.8349], ["O", 0.5595, 0.1845, 0.9041], ["O", 0.724, 0.0557, 0.9082], ["O", 0.3892, 0.443, 0.9056], ["O", 0.6226, 0.1715, 0.7419], ["Ti", 0.3123, 0.2975, 0.9362], ["O", 0.1628, 0.2312, 0.7799], ["O", 0.3809, 0.9381, 0.8024], ["Sm", 0.9336, 0.416, 0.8043], ["O", 0.6436, 0.7641, 0.8942], ["O", 0.523, 0.0272, 0.9613], ["O", 0.731, 0.9772, 0.725], ["O", 0.0158, 0.0153, 0.6675], ["O", 0.6682, 0.6687, 0.7139], ["Sm", 0.4385, 0.1171, 0.7026], ["O", 0.0009, 0.5217, 0.6645], ["O", 0.9515, 0.9127, 0.9072], ["O", 0.1366, 0.6008, 0.907], ["O", 0.1307, 0.9688, 0.791], ["Ti", 0.7779, 0.8438, 0.7386], ["Ti", 0.1309, 0.9829, 0.8749], ["Ti", 0.5439, 0.9275, 0.8172], ["Ti", 0.3129, 0.0628, 0.8149], ["O", 0.96, 0.8612, 0.7347], ["Ti", 0.4909, 0.591, 0.7859], ["O", 0.5741, 0.4755, 0.7776], ["O", 0.0428, 0.2965, 0.8877], ["O", 0.6477, 0.3369, 0.6674], ["Sm", 0.9989, 0.7259, 0.7002], ["O", 0.1667, 0.3091, 0.9599], ["O", 0.0999, 0.2736, 0.7191], ["O", 0.8484, 0.6657, 0.9652], ["O", 0.1654, 0.329, 0.6646], ["Sm", 0.789, 0.6785, 0.8755], ["O", 0.7413, 0.6408, 0.8239], ["O", 0.4426, 0.4793, 0.8244], ["O", 0.9025, 0.6433, 0.9152], ["O", 0.6583, 0.8702, 0.8419], ["O", 0.6676, 0.8242, 0.9623], ["Ti", 0.249, 0.7612, 0.9261], ["O", 0.8407, 0.3606, 0.9142], ["Ti", 0.6095, 0.4505, 0.8216], ["O", 0.7054, 0.3641, 0.7966], ["O", 0.1557, 0.8172, 0.9628], ["Ti", 0.7485, 0.1089, 0.7543], ["Sm", 0.8416, 0.8871, 0.8116], ["O", 0.9592, 0.5981, 0.8596], ["Ti", 0.5714, 0.3074, 0.7627], ["O", 0.4789, 0.4754, 0.9625], ["Sm", 0.2702, 0.7359, 0.7668], ["Ti", 0.1297, 0.6955, 0.8428], ["Ti", 0.6238, 0.2369, 0.864], ["Sm", 0.9479, 0.363, 0.7008], ["O", 0.8406, 0.1889, 0.6674], ["O", 0.4026, 0.1776, 0.7783], ["O", 0.8158, 0.6491, 0.666], ["Ti", 0.6609, 0.1611, 0.9348], ["O", 0.5302, 0.3515, 0.7222], ["O", 0.1955, 0.1669, 0.9067], ["O", 0.3164, 0.1764, 0.6658], ["O", 0.4751, 0.9797, 0.6678], ["O", 0.8215, 0.5014, 0.7163], ["Sm", 0.9581, 0.1195, 0.9266], ["Ti", 0.6685, 0.4849, 0.6955], ["O", 0.8244, 0.3053, 0.8531], ["O", 0.002, 0.5068, 0.9646], ["Ti", 0.0038, 0.8276, 0.9368], ["O", 0.2138, 0.1068, 0.7219], ["O", 0.1376, 0.4939, 0.7773], ["Ti", 0.1552, 0.1759, 0.6879], ["O", 0.081, 0.6721, 0.8035], ["O", 0.5538, 0.0222, 0.8551], ["O", 0.4228, 0.8149, 0.9043], ["O", 0.2243, 0.9014, 0.8502], ["Sm", 0.2606, 0.3573, 0.8627], ["O", 0.6981, 0.0499, 0.7946], ["Ti", 0.5291, 0.6832, 0.6889], ["O", 0.9078, 0.2842, 0.7563], ["O", 0.5078, 0.5137, 0.6668], ["O", 0.3426, 0.178, 0.9621], ["Ti", 0.8553, 0.4942, 0.9425]]}, "definitions": "The barrier for holes is the channel's valence edge less the insulator's, and that for electrons is the insulator's conduction edge less the channel's. By our own rule, the glass's valence edge passes over one filled level for every 20 anions, which in oxides usually puts it 0.2 to 0.7 eV under the highest, and with nitrogen can put it further. Its conduction edge passes over up to as many empty levels that are spread over fewer than ten atoms.", "run_times": ["r²SCAN and HSE06 on the channel's crystal in our DFT code (8 atoms): 8 s on 16 vCPUs (Intel Xeon).", "melt, quench and vibrations of the glass with PET-MAD, 6 runs (97 atoms): 1,504 to 2,739 s each on 4 vCPUs (AMD EPYC).", "r²SCAN relaxation of the glass in our DFT code, 6 runs (97 atoms): 153 to 1,210 s each on 16 vCPUs (Intel Xeon).", "levels of the glass in our DFT code, once with HSE06 and twice with dielectric-dependent PBE0, 6 runs (97 atoms): 255 to 591 s each on 16 vCPUs (Intel Xeon).", "melt and quench of the insulator on the channel with PET-MAD, 10 runs (274 atoms): 869 to 2,784 s each on 16 vCPUs (AMD EPYC, Intel Xeon).", "r²SCAN relaxation of the stack in our DFT code, 10 runs (370 atoms): 229 to 608 s each on 16 vCPUs (Intel Xeon)."]}